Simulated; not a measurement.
{"formula": "ThSiO4", "space_group": "P2_1/c", "property": "large polarons", "method": {"name": "r²SCAN, by Fröhlich's model and Feynman's solution of it, from the band masses, the Born charges and the vibrations at Γ", "program": "dft", "known_error": "In our tests on six simple semiconductors and halides, the electrons' coupling lay within 20% of the value that follows from measurements in five (listed by Devreese, arXiv:cond-mat/0004497) and was half of it in CuCl (whose measured phonon we took from memory), and holes, edges of d or f bands and compounds of Pb, Bi or Po weren't tested."}, "notes": ["Spin–orbit coupling is left out. Where an edge is made of the levels of Th, other than s levels, it can change that carrier's mass severalfold, and the other values change with the mass.", "Masses are in electron masses, at the polar phonons' energy from each band edge, and α is the Fröhlich coupling. The model leaves out short-range forces, which can trap a carrier whatever its α.", "Here k is in the reciprocal vectors of the cell that is given.", "The remaining notes are on the crystal's structure and ground state.", "A real form can lie above another if it is made at high pressure or temperature. DFT can also misrank two forms, as r²SCAN puts rutile above anatase, and hcp Co above bcc.", "The gap in r²SCAN is typically 20 to 30% too narrow, by our tests."], "caution": "Some of these results are doubtful; see the notes after them.", "structure": {"cell": {"a": 6.511, "b": 6.983, "c": 8.101, "beta": 125.88}, "sites": [["Th", "4e", 0.1853, 0.1541, 0.2834], ["Si", "4e", 0.3097, 0.6622, 0.1978], ["O", "4e", 0.1076, 0.6611, 0.6118], ["O", "4e", 0.1767, 0.002, 0.7485], ["O", "4e", 0.3455, 0.6052, 0.0212], ["O", "4e", 0.3991, 0.2138, 0.12]], "relaxed_in": "r²SCAN", "starting_structure": "a measured one from the Crystallography Open Database"}, "values": {"electron_frohlich_coupling": 9.11, "electron_polaron_binding_meV": null, "electron_polaron_mass_m_e": null, "hole_frohlich_coupling": 5.14, "hole_polaron_binding_meV": 342, "hole_polaron_mass_m_e": null, "mean_longitudinal_polar_phonon_meV": 62}, "ground_state": {"method": "r²SCAN", "program": "dft", "energy_above_hull_meV_per_atom": 13, "magnetic_order": "none"}, "notes_on_the_results": {"notes": ["ε∞ is 3.79 and ε₀ is 17.5, and 1/ε∞ − 1/ε₀, as a mean over directions, is 0.207. The longitudinal polar modes that screen most lie between 36 and 127 meV. One mean stands for them only roughly.", "Electrons, at a point near k = (0.35, 0, −0.44): the conductivity mass is 7.5, and α uses ⟨√m⟩² = 8.2. Summed over the polar modes, α is 9.11, and with a mean phonon of 62 meV the length √(ħ/2mω) is 2.7 Å. The polaron is bound by 721 meV, and its mass is 850. With the band's anisotropy, the coupling is taken to add to the polaron's mass as α = 10.04 would in a round band. By direction and band, the masses run from about 4.5 to 14 or more, so one mass stands for them only roughly. The polaron's binding and mass count as no value, since so strongly coupled a carrier may well trap itself and hop, which a large polaron's model doesn't describe.", "Holes, at the zone-boundary point k = (0.5, 0, 0): the conductivity mass is 2.1, and α uses ⟨√m⟩² = 2.6. Summed over the polar modes, α is 5.14, and with a mean phonon of 62 meV the length √(ħ/2mω) is 4.9 Å. The polaron is bound by 342 meV, and its mass is 23. With the band's anisotropy, the coupling is taken to add to the polaron's mass as α = 6.68 would in a round band. By direction and band, the masses run from about 0.91 to 5.6 or more, so one mass stands for them only roughly. The polaron's mass counts as no value, since at so strong a coupling it rises steeply with any error in α, and the carrier may trap itself.", "The remaining notes are on the crystal's structure and ground state.", "The crystal lies 13 meV per atom above another structure of this formula, a measured one (COD 9007624) in space group I4_1/amd."]}, "run_times": {"this_property": ["r²SCAN DFPT Γ-point phonons, permittivity and Born charges with their ground state (24 atoms, 36 k-points, further k-points of its own for the field's response): 2.7 min on 4 vCPUs (Intel Xeon 6975P-C).", "r²SCAN single point with band energies, 2 runs (24 atoms, 36 k-points): 14 s (bands at 197 k-points) and 19 s (bands at 105 k-points) on 16 vCPUs.", "r²SCAN single point with band energies (24 atoms, 36 k-points, bands at 1 k-point): 18 s on 4 vCPUs (Intel Xeon).", "Together these used 21 vCPU-minutes."]}}